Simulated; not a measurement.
{"formula": "Sc8Fe2Au", "space_group": "C2/m", "property": "magnetic moments under pressure", "method": {"name": "r²SCAN, from cells of slightly less and more volume with the shape and atoms relaxed, at 0 K", "program": "dft", "known_error": "In our tests of r²SCAN on three strongly magnetic metals, the net moment's fall with pressure was within 12% of the measured one in two of them, but three times too small in YFe₂, and in 29 crystals whose d ln m/d ln V was 1 or more, another meta-GGA found no magnetic order in half, and typically differed by a factor of two in the rest."}, "notes": ["The values leave out spin–orbit coupling.", "The remaining notes are on the crystal's structure and ground state.", "r²SCAN puts the magnetic metals Cr, Fe and Co too low in energy beside many of their compounds, so one that has been made can seem unstable, most of all where that element is among its competing phases.", "r²SCAN can give a metal moments that are too large, or that the real one lacks, and can choose the wrong order."], "caution": "Some of these results are doubtful; see the notes after them.", "values": {"log_moment_slope_with_log_volume": 1.98, "hydrostatic_bulk_modulus_GPa": 65.2}, "structure": {"cell": {"a": 8.017, "b": 12.107, "c": 4.955, "beta": 105.76}, "sites": [["Sc", "4g", 0, 0.234, 0], ["Sc", "4i", 0.3725, 0, 0.1918], ["Sc", "8j", 0.1974, 0.1321, 0.5888], ["Fe", "4h", 0, 0.3151, 0.5], ["Au", "2a", 0, 0, 0]], "relaxed_in": "r²SCAN", "starting_structure": "a calculated one from the Alexandria database"}, "ground_state": {"method": "r²SCAN", "program": "dft", "energy_above_hull_meV_per_atom": 162, "magnetic_order": "antiferromagnetic"}, "notes_on_the_results": {"notes": ["With 2% less and more volume (steps of 0.02 in ln V), and the shape and atoms relaxed, in the same magnetic order, the pressure changes by +1.35 and −1.26 GPa, which is a bulk modulus of 65.2 GPa. Each 1% of volume changes a by 0.31%, b by 0.28% and c by 0.43%, and the angles too.", "The integral of the spin density's size, which is 0.71 μB per atom, changes by −4.13% when squeezed and by +3.79% when stretched, so d ln m/d ln V is 1.98.", "In this method a strain lowers the structure's energy, so it is mechanically unstable, and these results are for it with its symmetry kept."]}, "run_times": {"this_property": ["r²SCAN relaxation in a fixed cell, 7 runs (22 atoms, 192 k-points, spin-polarised): from 3.5 min (3 steps) to 9.2 min (4 steps) on 16 vCPUs (Intel Xeon), summing to 35 min."]}}